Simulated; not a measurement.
{"formula": "ZnTe", "space_group": "F-43m", "property": "relaxed structure and ground state", "method": {"name": "revPBE", "program": "dft", "in_general": "The crystal is relaxed with density functional theory in a plane-wave PAW code, using revPBE, a GGA functional, with spin. DFT starts from a learned potential's guess (PET-MAD or PET-OMat) where that lies near the starting structure, and from the starting structure too where the guess goes far. A few collinear magnetic orders are tried wherever a moment survives, and the relaxation keeps the starting symmetry unless such an order lowers it. All this is at 0 K, for perfectly ordered crystals, without zero-point energy, spin–orbit coupling, a Hubbard U or long-range dispersion forces.", "caveats": ["Spin–orbit coupling, which is left out, may narrow this gap. In our tests on 257 tellurides, pooled over methods from PBE and r²SCAN to hybrids and G₀W₀, it took 0.2 eV off the gap in the median, and up to 0.6."]}, "values": {"volume_Å3_per_atom": 30.4, "density_g_per_cm3": 5.27, "formation_energy_eV_per_atom": -0.497, "band_gap_eV": 1.04, "least_direct_gap_eV": 1.04, "magnetic_order": "none"}, "structure": {"cell": {"a": 6.242}, "sites": [["Zn", "4a", 0, 0, 0], ["Te", "4c", 0.25, 0.25, 0.25]], "relaxed_in": "revPBE", "starting_structure": "a measured one from the Crystallography Open Database", "before_relaxation": {"space_group": "F-43m", "cell": {"a": 6.079}, "sites": [["Zn", "4a", 0, 0, 0], ["Te", "4c", 0.25, 0.25, 0.25]]}}, "measured": ["Measured at an unlisted temperature: a = 6.089 Å (Juza et al., Zeitschrift für anorganische und allgemeine Chemie 285, 61, 1956; COD 1540181). The relaxed volume is 7.7% larger.", "The calculation began from the structure of COD 1523214 (Baudour et al., Journal of Physics and Chemistry of Solids, 1989, doi:10.1016/0022-3697(89)90493-9)."], "notes_on_the_results": {"notes": ["Relaxed ZnTe: space group F-43m, 2 atoms in the primitive cell, 30.40 Å³ per atom, 5.27 g/cm³", "Neighbours: Zn has 4 Te at 2.70 Å [ZnTe₄ tetrahedron]. Te has 4 Zn at 2.70 Å.", "Formation energy: −0.497 eV per atom, from hcp Zn (space group P6_3/mmc) and trigonal Te (space group P3_121).", "Magnetism: no moments survive from a start with parallel spins.", "Band gap (revPBE): 1.04 eV, direct, at Γ. Spin–orbit coupling, which is left out, may narrow this gap. In our tests on 257 tellurides, pooled over methods from PBE and r²SCAN to hybrids and G₀W₀, it took 0.2 eV off the gap in the median, and up to 0.6."]}, "run_times": {"this_calculation": ["revPBE single point, 2 runs (2 atoms): 2 s (6×6×6 k-mesh, spin-polarised) and 4 s (9×9×9 k-mesh) on 4 vCPUs (Intel Xeon).", "revPBE relaxation (2 atoms, 6×6×6 k-mesh, 5 steps): 4 s on 4 vCPUs (Intel Xeon).", "revPBE single point with band energies, 2 runs (2 atoms, 5×5×5 k-mesh): 1 s (bands at 8 k-points) and 6 s (bands at 45 k-points) on 4 vCPUs (Intel Xeon).", "Together these used 68 vCPU-seconds."]}}